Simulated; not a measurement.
{"step": "Hacac* → acac* + H*", "abbreviations": {"Hacac": "acetylacetone (enol), C5H8O2", "acac": "acetylacetonate, C5H7O2"}, "face": "NiSi(010)", "about": "Part of a network of reactions for the thermal atomic layer deposition of NiSi on itself. The slab was cut from the crystal at rev-vdW-DF2's lattice (a = 5.156, b = 3.364, c = 5.600 Å), and is 6.7 Å thick, with its lowest 40% of atoms held and Ni and Si outermost. In rev-vdW-DF2 its surface energy is 16% above that of the lowest face that was tried, (111), at chemical potentials midway between those of the film's equilibria with its two neighbouring solids. In rev-vdW-DF2's tests of this slab with Cl, CO and an adatom, a finer k-mesh than the energies' moved an energy of adsorption by up to 0.01 eV (0.9%), a wider cell (where the site was the same) by 0.05 eV (3.9%), and more held layers by 0.03 eV (2.3%), where the percentages are of those energies' mean size. Large adsorbates in the wide cell also shift the top atoms sideways, by up to 0.5 Å, which those tests don't cover. ", "method": "Plane-wave PAW DFT in our DFT code. rev-vdW-DF2 made the structures and vibrations, from starts that learned potentials proposed, and r²SCAN+rVV10, optB88-vdW and RPBE are single points on those structures. optB88-vdW is close kin to rev-vdW-DF2, so their agreement shows little, and RPBE has no dispersion, so it binds large fragments too weakly. A star marks what is adsorbed. Each fragment is alone in its cell on a clean face, where a film that grows is crowded and rough. Energies are electronic, with no zero-point energy unless they say so. The slab is Ni40Si40, with its lowest 32 atoms held, in a cell of 1.16 nm² by 25 Å, with a dipole correction. Its k-mesh is 2×2 shifted for structures and 3×3 shifted for energies, which are extrapolated from a Gaussian smearing of 0.2 eV. Each energy had a search for lower electronic states. rev-vdW-DF2's also tested for a magnet, and the other methods have spin only where it found one. Wavenumbers are with the slab held still, so by the reduced mass the stretch of a bond to one of its atoms is too low, by up to about half where that atom is much the lighter. Reactants and products are each at their lowest found, and apart, from runs that aren't among those timed here. Free molecules and solids were relaxed in rev-vdW-DF2 too, in cells and meshes of their own, and each method has one cutoff for them and the slab. Atoms count as bonded within 1.22 times the sum of their covalent radii plus 0.1 Å, and hollows of different stacking aren't told apart.", "search": "The learned potential PET-MAD began 18 scans and 40 guesses with the bonds half made, and refined the lowest, which it also tried at 24 other places. Another learned potential climbed from 32 copies of the lowest tops. DFT tried 2 of the lowest paths, and a lower one may exist. Moves between sites and conformers are taken to be faster than the step. One calculator jumped between all these structures, which is the likely cause of any warning on its trajectory's energy.", "known_errors": ["Against 15 barriers of small molecules on Ru, Rh, Ir and NiAl, derived from measurements (three are those of functionals that match molecular beams, one of them RPBE), the mean absolute error was 0.41 eV (46% of the mean size) in rev-vdW-DF2, 0.50 (55%) in r²SCAN+rVV10, 0.35 (39%) in optB88-vdW and 0.16 (18%) in RPBE. On average rev-vdW-DF2 put the 7 from the gas 0.56 eV (77%) too low, the 5 splittings on the surface 0.29 eV (31%) too low and the 3 recombinations 0.28 eV (22%) too high. In rev-vdW-DF2, 29 differences between them of over 0.2 eV (0.87 on average) were 58% off, and 86% had the right sign. So rev-vdW-DF2 missed our pass mark (0.2 eV and 25%, with differences under 50% off and 85% right in sign). RPBE met it. Trends between faces are barely tested. No measured case had a halogen, a precursor or a large ligand, or was on Mo or a silicide.", "A random 162 steps were searched again on PET-MAD alone, about three times as hard and from another seed. In rev-vdW-DF2 its top was over 0.1 eV lower (about 14% of a typical barrier) in 24, and that much higher in 11. Only 10 of the lower ones were converged saddles that lead to the products, and those were at most 0.5 eV lower.", "As a test of the program alone, VASP made r²SCAN+rVV10 single points on the same structures for 1099 steps of smaller fragments without spin. Its barriers differed from our DFT code's by a mean 0.004 eV (0.6% of their mean size), and by at most 0.03."], "outcome": "The top is a saddle that was converged on DFT's forces, with a negative curvature along its mode. DFT relaxations from its two sides gave the structures before and after it. Those could stop at 0.05 eV/Å, so either may be a shelf and no true minimum.", "top_above_the_reactants_eV": {"rev-vdW-DF2": 0.32, "r²SCAN+rVV10": 0.37, "optB88-vdW": 0.32, "RPBE": 0.37, "range": "0.05 eV, 14% of their mean size (0.05 eV without RPBE)"}, "top_above_the_free_molecule_eV": {"rev-vdW-DF2": -1.94, "r²SCAN+rVV10": -2.41, "optB88-vdW": -1.94, "RPBE": -0.14, "range": "2.27 eV, 141% of their mean size (0.47 eV without RPBE)", "signs": "agree"}, "reaction_energy_eV": {"rev-vdW-DF2": -0.96, "r²SCAN+rVV10": -1.13, "optB88-vdW": -1.02, "RPBE": -1.01, "range": "0.17 eV, 17% of their mean size (0.17 eV without RPBE)", "signs": "agree"}, "rates": {"about": "By transition-state theory, at kT/h over the highest in free energy of the top and the two sides, with no tunnelling, diffusion or count of equivalent paths. Where two fragments meet, a constant is per site, and is to be multiplied by both coverages. The adsorbate's atoms vibrate harmonically on a rigid slab, with imaginary modes and those under 50 cm⁻¹ raised to that, which understates the entropy of what is loosely bound.", "°C": [200, 300, 400], "forward": {"rev-vdW-DF2_zero_point_change_to_the_top_eV": -0.19, "rev-vdW-DF2_prefactor_over_the_top_at_300_°C_per_s": "7.3e+12", "log10_rate_constant_per_s": {"rev-vdW-DF2": [11.4, 11.7, 11.9], "r²SCAN+rVV10": [10.8, 11.2, 11.5], "optB88-vdW": [11.3, 11.7, 11.9], "RPBE": [10.8, 11.2, 11.5], "range": [0.6, 0.5, 0.4], "range_without_RPBE": [0.6, 0.5, 0.4]}}, "backward": {"rev-vdW-DF2_zero_point_change_to_the_top_eV": -0.11, "rev-vdW-DF2_prefactor_over_the_top_at_300_°C_per_s": "9.3e+12", "log10_rate_constant_per_s": {"rev-vdW-DF2": [0.4, 2.7, 4.3], "r²SCAN+rVV10": [-1.9, 0.7, 2.6], "optB88-vdW": [-0.3, 2.1, 3.8], "RPBE": [-0.7, 1.8, 3.5], "range": [2.3, 2.0, 1.7], "range_without_RPBE": [2.3, 2.0, 1.7]}}, "from_the_gas": {"about": "Of an ideal gas that is trapped at every collision, and then either leaves or takes this step, on 15 sites a nm².", "collisions_per_site_and_s_at_10_Pa": [8100.0, 7300.0, 6800.0], "log10_chance_per_collision": {"rev-vdW-DF2": [0.0, 0.0, 0.0], "r²SCAN+rVV10": [0.0, 0.0, 0.0], "optB88-vdW": [0.0, 0.0, 0.0], "RPBE": [-4.0, -4.4, -4.7], "range": [4.0, 4.4, 4.7], "range_without_RPBE": [0.0, 0.0, 0.0]}}}, "in_rev-vdW-DF2": {"apart": {"Hacac*": "O to 1 Si (×2); C to 1 Ni; C to 1 Si", "acac*": "C to 1 Ni and 1 Si; O to 1 Si (×2); C to 1 Ni; C to 1 Si", "H*": "H to 1 Si"}, "along_the_path": {"before": {"eV_against_the_top_on_the_structures_mesh": -0.33, "parting_O14–H15_Å": 1.01, "bonded": "O to 1 Si (×2); C to 1 Ni; C to 1 Si"}, "top": {"eV_against_the_top_on_the_structures_mesh": 0.0, "parting_O14–H15_Å": 1.42, "bonded": "O to 1 Si (×2); C to 1 Ni; C to 1 Si; H to 1 Ni"}, "after": {"eV_against_the_top_on_the_structures_mesh": -1.1, "parting_O14–H15_Å": 3.0, "bonded": "O to 1 Si (×2); C to 1 Ni; C to 1 Si; H to 1 Si"}}, "at_the_top": {"bonds_to_the_slab_Å": {"O6–Si(s)": [1.73], "C7–Ni(s)": [2.23], "C9–Si(s)": [2.0], "O14–Si(s)": [1.77], "H15–Ni(s)": [1.64]}, "own_bonds_Å": {"C1–C5": 1.49, "C5–O6": 1.36, "C5–C7": 1.38, "C7–C9": 1.51, "C9–C10": 1.52, "C9–O14": 1.48}, "bader_charge_e": -1.87, "bader_charges_e": {"C1": 0.02, "C5": 0.53, "O6": -1.34, "C7": -0.11, "C9": -0.13, "C10": 0.03, "O14": -1.2}, "work_function_eV": {"clean": 5.01, "with_it": 4.3}, "d_band_centre_of_the_bonded_atoms_when_clean_eV": -1.77, "largest_move_of_a_slab_atom_Å": 0.28, "wavenumbers_cm-1": "702i 102 135 156 164 200 224 259 275 299 323 379 424 483 507 554 570 604 644 756 804 828 887 913 990 998 1038 1065 1135 1158 1270 1346 1349 1400 1411 1421 1431 1507 2912 2928 2959 2998 3002 3014 3039", "structure_Å": "C1 0.00 0.00 2.86; H2 -0.54 0.80 2.33; H3 0.43 0.45 3.77; H4 -0.71 -0.79 3.13; C5 1.13 -0.53 2.03; O6 2.00 0.41 1.55; C7 1.45 -1.87 1.93; H8 0.89 -2.54 2.59; C9 2.86 -2.34 1.64; C10 3.75 -2.23 2.88; H11 3.29 -2.76 3.73; H12 4.74 -2.67 2.68; H13 3.89 -1.18 3.14; O14 2.72 -3.77 1.33; H15 3.90 -4.32 0.77; Si(s) 1.59 1.07 0.00; Ni(s) 0.16 -2.17 0.14; Si(s) 3.74 -1.51 0.05; Si(s) 1.63 -3.92 -0.05; Ni(s) 5.14 -4.94 -0.10"}}, "notes": ["No barrier was sought between the gas and its adsorbed state."], "run_times": ["a search for a fragment's poses with the learned potential PET-MAD (95 atoms): 859 s on 16 vCPUs (Intel Xeon).", "a search for a step's saddles with the learned potential PET-MAD (95 atoms): 1,190 s on 16 vCPUs (AMD EPYC).", "rev-vdW-DF2 search for a saddle and its ends in our DFT code, with the learned potential PET-MAD choosing the steps (95 atoms): 487 s on 16 vCPUs (AMD EPYC).", "rev-vdW-DF2 relaxation of a slab in our DFT code (80 atoms): 40 s on 16 vCPUs (Intel Xeon).", "rev-vdW-DF2 single point on a slab in our DFT code, with a search for lower electronic states, 3 runs (80 to 95 atoms): 38 to 737 s each on 16 vCPUs (Intel Xeon).", "r²SCAN+rVV10 single point on a slab in our DFT code, with a search for lower electronic states, 2 runs (80 to 95 atoms): 162 to 477 s each on 16 vCPUs (AMD EPYC, Intel Xeon).", "optB88-vdW single point on a slab in our DFT code, with a search for lower electronic states, 2 runs (80 to 95 atoms): 35 to 83 s each on 16 vCPUs (AMD EPYC, Intel Xeon).", "RPBE single point on a slab in our DFT code, with a search for lower electronic states, 2 runs (80 to 95 atoms): 28 to 107 s each on 16 vCPUs (AMD EPYC, Intel Xeon).", "searches for saddles and their ends with a learned potential, and not DFT (95 atoms): 18 s on one shared H100.", "rev-vdW-DF2 force constants of an adsorbate by finite differences in our DFT code, 3 runs (95 atoms): 445 to 1,084 s each on 16 vCPUs (AMD EPYC, Intel Xeon)."]}